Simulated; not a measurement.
{"step": "CH3CH2CH2CH3* → CH3CH2CH2CH2* + H*", "face": "Mo₃Si(110)", "about": "Part of a network of reactions for the thermal atomic layer deposition of Mo3Si on itself. The slab was cut from the crystal at rev-vdW-DF2's lattice (a = 4.891 Å), and is 6.7 Å thick, with its lowest 44% of atoms held and Si outermost. In rev-vdW-DF2 it had the lowest surface energy of 15 endings of 5 low-index faces that aren't polar, each in its smallest cell, at chemical potentials midway between those of the film's equilibria with its two neighbouring solids. In rev-vdW-DF2's tests of this slab with Cl, CO and an adatom, a finer k-mesh than the energies' moved an energy of adsorption by up to 0.008 eV (0.5%), a wider cell (where the site was the same) by 0.005 eV (0.3%), and more held layers by 0.05 eV (3.1%), where the percentages are of those energies' mean size.", "method": "Plane-wave PAW DFT in our DFT code. rev-vdW-DF2 made the structures and vibrations, from starts that learned potentials proposed, and r²SCAN+rVV10, optB88-vdW and RPBE are single points on those structures. optB88-vdW is close kin to rev-vdW-DF2, so their agreement shows little, and RPBE has no dispersion, so it binds large fragments too weakly. A star marks what is adsorbed. Each fragment is alone in its cell on a clean face, where a film that grows is crowded and rough. Energies are electronic, with no zero-point energy unless they say so. The slab is Mo48Si24, with its lowest 32 atoms held, in a cell of 1.35 nm² by 25 Å, with a dipole correction. Its k-mesh is 2×2 shifted for structures and 3×3 shifted for energies, which are extrapolated from a Gaussian smearing of 0.2 eV. Each energy had a search for lower electronic states. rev-vdW-DF2's also tested for a magnet, and the other methods have spin only where it found one. Wavenumbers are with the slab held still, so by the reduced mass the stretch of a bond to one of its atoms is too low, by up to about half where that atom is much the lighter. Reactants and products are each at their lowest found, and apart, from runs that aren't among those timed here. Free molecules and solids were relaxed in rev-vdW-DF2 too, in cells and meshes of their own, and each method has one cutoff for them and the slab. Atoms count as bonded within 1.22 times the sum of their covalent radii plus 0.1 Å, and hollows of different stacking aren't told apart.", "search": "The learned potential PET-MAD began 18 scans and 40 guesses with the bonds half made, and refined the lowest, which it also tried at 24 other places. Another learned potential climbed from 32 copies of the lowest tops. DFT tried 3 of the lowest paths, and a lower one may exist. Moves between sites and conformers are taken to be faster than the step. One calculator jumped between all these structures, which is the likely cause of any warning on its trajectory's energy.", "known_errors": ["Against 15 barriers of small molecules on Ru, Rh, Ir and NiAl, derived from measurements (three are those of functionals that match molecular beams, one of them RPBE), the mean absolute error was 0.41 eV (46% of the mean size) in rev-vdW-DF2, 0.50 (55%) in r²SCAN+rVV10, 0.35 (39%) in optB88-vdW and 0.16 (18%) in RPBE. On average rev-vdW-DF2 put the 7 from the gas 0.56 eV (77%) too low, the 5 splittings on the surface 0.29 eV (31%) too low and the 3 recombinations 0.28 eV (22%) too high. In rev-vdW-DF2, 29 differences between them of over 0.2 eV (0.87 on average) were 58% off, and 86% had the right sign. So rev-vdW-DF2 missed our pass mark (0.2 eV and 25%, with differences under 50% off and 85% right in sign). RPBE met it. Trends between faces are barely tested. No measured case had a halogen, a precursor or a large ligand, or was on Mo or a silicide.", "A random 162 steps were searched again on PET-MAD alone, about three times as hard and from another seed. In rev-vdW-DF2 its top was over 0.1 eV lower (about 14% of a typical barrier) in 24, and that much higher in 11. Only 10 of the lower ones were converged saddles that lead to the products, and those were at most 0.5 eV lower.", "As a test of the program alone, VASP made r²SCAN+rVV10 single points on the same structures for 1099 steps of smaller fragments without spin. Its barriers differed from our DFT code's by a mean 0.004 eV (0.6% of their mean size), and by at most 0.03."], "outcome": "The top is a saddle that was converged on DFT's forces, with a negative curvature along its mode. DFT relaxations from its two sides gave the structures before and after it. Those could stop at 0.05 eV/Å, so either may be a shelf and no true minimum.", "top_above_the_reactants_eV": {"rev-vdW-DF2": 1.1, "r²SCAN+rVV10": 1.16, "optB88-vdW": 1.15, "RPBE": 1.34, "range": "0.24 eV, 20% of their mean size (0.06 eV without RPBE)"}, "top_above_the_free_molecule_eV": {"rev-vdW-DF2": 0.68, "r²SCAN+rVV10": 0.73, "optB88-vdW": 0.65, "RPBE": 1.59, "range": "0.94 eV, 103% of their mean size (0.08 eV without RPBE)", "signs": "agree"}, "reaction_energy_eV": {"rev-vdW-DF2": 0.12, "r²SCAN+rVV10": 0.09, "optB88-vdW": 0.22, "RPBE": 0.44, "range": "0.35 eV, 161% of their mean size (0.13 eV without RPBE)", "signs": "agree"}, "rates": {"about": "By transition-state theory, at kT/h over the highest in free energy of the top and the two sides, with no tunnelling, diffusion or count of equivalent paths. Where two fragments meet, a constant is per site, and is to be multiplied by both coverages. The adsorbate's atoms vibrate harmonically on a rigid slab, with imaginary modes and those under 50 cm⁻¹ raised to that, which understates the entropy of what is loosely bound.", "°C": [200, 300, 400], "forward": {"rev-vdW-DF2_zero_point_change_to_the_top_eV": -0.12, "rev-vdW-DF2_prefactor_over_the_top_at_300_°C_per_s": "3.9e+11", "log10_rate_constant_per_s": {"rev-vdW-DF2": [1.2, 3.0, 4.3], "r²SCAN+rVV10": [0.4, 2.4, 3.7], "optB88-vdW": [0.6, 2.5, 3.8], "RPBE": [-1.4, 0.9, 2.5], "range": [2.6, 2.1, 1.8], "range_without_RPBE": [0.8, 0.6, 0.6]}}, "backward": {"rev-vdW-DF2_zero_point_change_to_the_top_eV": -0.01, "rev-vdW-DF2_prefactor_over_the_top_at_300_°C_per_s": "1.1e+13", "log10_rate_constant_per_s": {"rev-vdW-DF2": [2.7, 4.5, 5.8], "r²SCAN+rVV10": [1.6, 3.7, 5.1], "optB88-vdW": [3.1, 4.9, 6.2], "RPBE": [3.5, 5.2, 6.4], "range": [1.9, 1.5, 1.3], "range_without_RPBE": [1.5, 1.2, 1.1]}}, "from_the_gas": {"about": "Of an ideal gas that is trapped at every collision, and then either leaves or takes this step, on 15 sites a nm².", "collisions_per_site_and_s_at_10_Pa": [11000.0, 9600.0, 8900.0], "log10_chance_per_collision": {"rev-vdW-DF2": [-10.6, -9.4, -8.6], "r²SCAN+rVV10": [-11.1, -9.8, -8.9], "optB88-vdW": [-10.3, -9.2, -8.3], "RPBE": [-20.3, -17.4, -15.3], "range": [10.0, 8.2, 7.0], "range_without_RPBE": [0.8, 0.6, 0.6]}}}, "in_rev-vdW-DF2": {"apart": {"CH3CH2CH2CH3*": "no bond to the slab", "CH3CH2CH2CH2*": "C to 1 Si", "H*": "H to 3 Mo"}, "along_the_path": {"before": {"eV_against_the_top_on_the_structures_mesh": -1.08, "parting_C1–H2_Å": 1.11, "bonded": "no bond to the slab"}, "top": {"eV_against_the_top_on_the_structures_mesh": 0.0, "parting_C1–H2_Å": 1.76, "bonded": "C to 1 Mo; H to 1 Mo and 1 Si"}, "after": {"eV_against_the_top_on_the_structures_mesh": -0.01, "parting_C1–H2_Å": 2.01, "bonded": "C to 1 Mo; H to 1 Mo and 1 Si"}}, "at_the_top": {"bonds_to_the_slab_Å": {"C1–Mo(s)": [2.41], "H2–Si(s)": [1.7], "H2–Mo(s)": [1.82]}, "own_bonds_Å": {"C1–C5": 1.53, "C5–C8": 1.53, "C8–C11": 1.53}, "bader_charge_e": -0.64, "bader_charges_e": {"C1": -0.23, "C5": 0.05, "C8": 0.05, "C11": 0.03}, "work_function_eV": {"clean": 4.7, "with_it": 4.56}, "d_band_centre_of_the_bonded_atoms_when_clean_eV": -0.28, "largest_move_of_a_slab_atom_Å": 0.26, "wavenumbers_cm-1": "183i 31 56 95 111 183 222 242 318 406 434 619 725 827 842 923 982 1018 1021 1047 1126 1159 1229 1272 1285 1333 1362 1407 1413 1432 1445 1452 1519 2875 2901 2910 2931 2933 2942 2991 3006 3006", "structure_Å": "C1 0.00 0.00 2.05; H2 1.35 -0.41 0.99; H3 0.30 -0.96 2.50; H4 -1.09 0.05 2.14; C5 0.66 1.17 2.78; H6 0.41 2.13 2.28; H7 0.20 1.24 3.79; C8 2.17 1.08 2.97; H9 2.43 0.11 3.43; H10 2.67 1.09 1.98; C11 2.73 2.22 3.81; H12 2.50 3.20 3.35; H13 2.31 2.22 4.82; H14 3.83 2.15 3.90; Mo(s) 0.17 -0.08 -0.35; Si(s) 2.55 -1.02 -0.03"}}, "notes": ["In RPBE the reactant lies above the free molecule at this structure, so that method's rates here mean little.", "No barrier was sought between the gas and its adsorbed state."], "run_times": ["a search for a fragment's poses with the learned potential PET-MAD (86 atoms): 450 s on 16 vCPUs (AMD EPYC).", "a search for a step's saddles with the learned potential PET-MAD (86 atoms): 871 s on 16 vCPUs (AMD EPYC).", "rev-vdW-DF2 search for a saddle and its ends in our DFT code, with the learned potential PET-MAD choosing the steps (86 atoms): 1,134 s on 16 vCPUs (Intel Xeon).", "rev-vdW-DF2 relaxation of a slab in our DFT code (72 atoms): 31 s on 16 vCPUs (AMD EPYC).", "rev-vdW-DF2 single point on a slab in our DFT code, with a search for lower electronic states, 3 runs (72 to 86 atoms): 15 to 298 s each on 16 vCPUs (AMD EPYC).", "r²SCAN+rVV10 single point on a slab in our DFT code, with a search for lower electronic states, 2 runs (72 to 86 atoms): 108 to 590 s each on 16 vCPUs (AMD EPYC).", "optB88-vdW single point on a slab in our DFT code, with a search for lower electronic states, 2 runs (72 to 86 atoms): 43 to 58 s each on 16 vCPUs (AMD EPYC).", "RPBE single point on a slab in our DFT code, with a search for lower electronic states, 2 runs (72 to 86 atoms): 35 to 44 s each on 16 vCPUs (AMD EPYC).", "searches for saddles and their ends with a learned potential, and not DFT (86 atoms): 23 s on one shared H100.", "rev-vdW-DF2 force constants of an adsorbate by finite differences in our DFT code, 3 runs (86 atoms): 404 to 1,002 s each on 16 vCPUs (AMD EPYC, Intel Xeon)."]}